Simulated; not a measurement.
{"formula": "KTl2GaF6", "space_group": "Fm-3m", "property": "orbital make-up of the electronic states", "method": {"name": "r²SCAN, with Löwdin's projections of the states", "program": "our DFT code", "known_error": "In our tests on 61 crystals, our DFT code and VASP agreed within 0.05 eV on a centre and 1 point on a share nine times in ten, but another choice of orbitals often changes a share by 10 to 60% of itself, and typically moves a centre by 0.1 eV, or by 0.3 for an early metal's d and 0.7 for a metal's p."}, "notes": ["Our DFT code projects the states on free atoms' orbitals, made orthogonal by Löwdin's method, and our own script averages over energy, so counts and shares are approximate.", "A shell's centre is the mean energy of the middle 80% of its filled states, over all its element's atoms, and its marks are the means around their 10% and 90% points. Its count includes its share of the bonds, so a formally empty shell has one too.", "What a shell has below the lowest energy that is counted, as in the 2s bands of N, O and F, is left out, so its count can be short.", "Energies are from the valence-band top, and states are counted down to −12 eV, or −17 for K 3p, Tl 6s and Ga 4s. A shell may have gaps between its marks, so its centre is a mean and needn't be a level. Weight in a distant band can pull a mark far out, and the centre too.", "The shares of the highest filled and the lowest empty state are means over any states that are degenerate with them. Those within 0.3 eV can differ, since a flatter band nearby can outweigh that state.", "The rest of the states lies in shells that aren't named, such as most elements' outer s, or in no orbital, as between the atoms. Most metals' empty p shells aren't projected on, so their neighbours' counts and shares take in part of that weight.", "These states are calculated without spin–orbit coupling, which would split Tl 6p.", "The remaining notes are on the crystal's structure and ground state.", "Without spin–orbit coupling, the gap in r²SCAN of a halide of Tl or Pb is typically about 10% too narrow.", "With spin–orbit coupling a gap in r²SCAN is usually too narrow, so it needn't be nearer the real one than the gap without."], "values": {"filled_shells": {"K 3p": {"electrons_per_atom": 6.0, "centre_eV": -9.73, "lower_mark_eV": -9.8, "upper_mark_eV": -9.4}, "Tl 6s": {"electrons_per_atom": 1.9, "centre_eV": -1.72, "lower_mark_eV": -3.5, "upper_mark_eV": -0.2}, "Tl 6p": {"electrons_per_atom": 0.4, "centre_eV": -2.13, "lower_mark_eV": -4.3, "upper_mark_eV": -1.2}, "Ga 4s": {"electrons_per_atom": 0.4, "centre_eV": -5.02, "lower_mark_eV": -5.1, "upper_mark_eV": -4.9}, "Ga 4p": {"electrons_per_atom": 0.6, "centre_eV": -3.35, "lower_mark_eV": -3.6, "upper_mark_eV": -3.0}, "F 2p": {"electrons_per_atom": 5.7, "centre_eV": -1.83, "lower_mark_eV": -3.7, "upper_mark_eV": -0.8}}, "shares_within_0.3_eV_of_the_valence_band_top_percent": {"F 2p": 53, "Tl 6s": 46, "the rest": 1}, "shares_within_0.3_eV_of_the_conduction_band_bottom_percent": {"Tl 6p": 81, "F 2p": 5, "Ga 4s": 1, "the rest": 13}, "shares_of_the_highest_filled_state_percent": {"F 2p": 59, "Tl 6s": 40}, "shares_of_the_lowest_empty_state_percent": {"Tl 6p": 81, "F 2p": 4, "Ga 4s": 1, "the rest": 14}}, "structure": {"cell": {"a": 8.78}, "sites": [["K", "4a", 0, 0, 0], ["Tl", "8c", 0.25, 0.25, 0.25], ["Ga", "4b", 0.5, 0.5, 0.5], ["F", "24e", 0.2843, 0, 0]], "relaxed_in": "r²SCAN", "starting_structure": "a calculated one from the Materials Project"}, "ground_state": {"method": "r²SCAN", "program": "our DFT code", "energy_above_hull_meV_per_atom": 9, "magnetic_order": "none"}, "notes_on_the_results": {"notes": ["The highest energy at which K 3p holds most of the states is −9.63 eV, and the next band begins 1.05 eV above that.", "The remaining notes are on the crystal's structure and ground state.", "The crystal lies 9 meV per atom above another structure of this formula, one built by analogy with a form of Rb₂KGaF₆, in space group I4/m."]}, "run_times": {"this_property": ["Our DFT code, r²SCAN single point with density of states (10 atoms, 5×5×5 k-mesh, 11×11×11 k-mesh for the density of states): 5 s on 16 vCPUs (Intel Xeon)."]}}